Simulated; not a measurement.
{"formula": "La3Zn3Ga2", "space_group": "Cmcm", "property": "orbital make-up of the electronic states", "method": {"name": "r²SCAN, with Löwdin's projections of the states", "program": "our DFT code", "known_error": "In our tests on 61 crystals, our DFT code and VASP agreed within 0.05 eV on a centre and 1 point on a share nine times in ten, but another choice of orbitals often changes a share by 10 to 60% of itself, and typically moves a centre by 0.1 eV, or by 0.3 for an early metal's d and 0.7 for a metal's p."}, "notes": ["Our DFT code projects the states on free atoms' orbitals, made orthogonal by Löwdin's method, and our own script averages over energy, so counts and shares are approximate.", "A shell's centre is the mean energy of the middle 80% of its filled states, over all its element's atoms, and its marks are the means around their 10% and 90% points. Its count includes its share of the bonds, so a formally empty shell has one too.", "In our tests against measurement (in arXiv:1505.05245 and arXiv:2007.11150), r²SCAN put the d states of Zn and Cd 1.6 to 3.2 eV too high.", "Energies are from the Fermi level, and states are counted down to −12 eV, or −17 for La 5d, Zn 3d, Ga 4s and Ga 4p. A shell may have gaps between its marks, so its centre is a mean and needn't be a level. Weight in a distant band can pull a mark far out, and the centre too.", "Densities of states are of both spins, and are converged to about 5%, except beside narrow peaks and in dips. Those at the Fermi level are averaged over about 0.1 eV, so beside a steep edge they take in its tail.", "The rest of the states lies in shells that aren't named, such as most elements' outer s, or in no orbital, as between the atoms. Most metals' empty p shells aren't projected on, so their neighbours' counts and shares take in part of that weight.", "The d shell of La is wide enough to take in part of the neighbours' states, so its weight in the filled states and at the Fermi level can be too high.", "The f shell of La is empty in the free atom, so its count is mixed in from other states, and its weight in the filled states and at the Fermi level depends much on the projection."], "values": {"filled_shells": {"La 5d": {"electrons_per_atom": 2.4, "centre_eV": -1.78, "lower_mark_eV": -5.7, "upper_mark_eV": -0.2}, "La 4f": {"electrons_per_atom": 0.2, "centre_eV": -1.14, "lower_mark_eV": -4.3, "upper_mark_eV": -0.1}, "Zn 3d": {"electrons_per_atom": 9.9, "centre_eV": -7.21, "lower_mark_eV": -7.5, "upper_mark_eV": -7.0}, "Ga 4s": {"electrons_per_atom": 1.3, "centre_eV": -6.17, "lower_mark_eV": -7.8, "upper_mark_eV": -2.7}, "Ga 4p": {"electrons_per_atom": 2.7, "centre_eV": -1.84, "lower_mark_eV": -5.0, "upper_mark_eV": -0.4}}, "states_at_the_fermi_level_per_eV_per_atom": 0.6, "mean_states_per_eV_per_atom_in_ranges_from_the_fermi_level": {"−1.5 to 0 eV": 0.75, "−0.3 to 0 eV": 0.67, "0 to 0.3 eV": 0.46, "0 to 1.5 eV": 0.68}, "shares_at_the_fermi_level_percent": {"La 5d": 58, "Ga 4p": 17, "La 4f": 6, "Zn 3d": 1, "Ga 4s": 1, "the rest": 18}, "states_at_the_fermi_level_per_eV_per_atom_of_its_element": {"La 5d": 0.92, "La 4f": 0.1, "Zn 3d": 0.012, "Ga 4s": 0.014, "Ga 4p": 0.4}}, "structure": {"cell": {"a": 4.591, "b": 10.87, "c": 15.211}, "sites": [["La", "4c", 0, 0.1091, 0.25], ["La", "8f", 0, 0.3966, 0.1035], ["Zn", "4c", 0, 0.8154, 0.25], ["Zn", "8f", 0, 0.1153, 0.0347], ["Ga", "8f", 0, 0.3036, 0.6009]], "relaxed_in": "r²SCAN", "starting_structure": "a calculated one from the Alexandria database"}, "ground_state": {"method": "r²SCAN", "program": "our DFT code", "energy_above_hull_meV_per_atom": 26, "magnetic_order": "none"}, "notes_on_the_results": {"notes": ["Within 1.5 eV of the Fermi level the density of states, per eV and atom and averaged over about 0.1 eV, is highest (0.95) at −0.45 eV. It stays above half of that from −1.58 to +0.13 eV, which reaches beyond those 1.5 eV. Within 1.5 eV of the Fermi level it is lowest (0.42) at +0.20 eV."]}, "run_times": {"this_property": ["Our DFT code, r²SCAN single point with density of states (16 atoms, 243 k-points, 1,280-point k-mesh for the density of states): 77 s on 16 vCPUs (AMD EPYC)."]}}